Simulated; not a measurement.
{"formula": "Nb2FeRuAs2", "space_group": "Pm", "property": "orbital make-up of the electronic states", "method": {"name": "r²SCAN, with Löwdin's projections of the states", "program": "our DFT code", "known_error": "In our tests on 61 crystals, our DFT code and VASP agreed within 0.05 eV on a centre and 1 point on a share nine times in ten, but another choice of orbitals often changes a share by 10 to 60% of itself, and typically moves a centre by 0.1 eV, or by 0.3 for an early metal's d and 0.7 for a metal's p."}, "notes": ["Our DFT code projects the states on free atoms' orbitals, made orthogonal by Löwdin's method, and our own script averages over energy, so counts and shares are approximate.", "A shell's centre is the mean energy of the middle 80% of its filled states, over all its element's atoms, and its marks are the means around their 10% and 90% points. Its count includes its share of the bonds, so a formally empty shell has one too.", "Energies are from the valence-band top, and states are counted down to −12 eV, or −17 for Nb 4d, As 4s and As 4p. A shell may have gaps between its marks, so its centre is a mean and needn't be a level. Weight in a distant band can pull a mark far out, and the centre too.", "The shares of the highest filled and the lowest empty state are means over any states that are degenerate with them. Those within 0.3 eV can differ, since a flatter band nearby can outweigh that state.", "The rest of the states lies in shells that aren't named, such as most elements' outer s, or in no orbital, as between the atoms. Most metals' empty p shells aren't projected on, so their neighbours' counts and shares take in part of that weight.", "The remaining notes are on the crystal's structure and ground state.", "r²SCAN puts the magnetic metals Cr, Fe and Co too low in energy beside many of their compounds, so one that has been made can seem unstable, most of all where that element is among its competing phases."], "structure": {"cell": {"a": 7.12, "b": 4.093, "c": 13.622, "beta": 99.74}, "sites": [["Nb", "1a", 0, 0, 0], ["Nb", "1a", 0.2402, 0, 0.7491], ["Nb", "1a", 0.4874, 0, 0.4865], ["Nb", "1a", 0.7519, 0, 0.2481], ["Nb", "1b", 0.2339, 0.5, 0.2462], ["Nb", "1b", 0.4791, 0.5, 0.9932], ["Nb", "1b", 0.7384, 0.5, 0.7443], ["Nb", "1b", 0.9883, 0.5, 0.4867], ["Fe", "1a", 0.0553, 0, 0.1851], ["Fe", "1a", 0.2996, 0, 0.9333], ["Fe", "1a", 0.8038, 0, 0.4285], ["Fe", "1b", 0.3004, 0.5, 0.4273], ["Ru", "1a", 0.5498, 0, 0.6788], ["Ru", "1b", 0.0513, 0.5, 0.6804], ["Ru", "1b", 0.5538, 0.5, 0.1831], ["Ru", "1b", 0.803, 0.5, 0.9343], ["As", "1a", 0.1171, 0, 0.3686], ["As", "1a", 0.3577, 0, 0.1188], ["As", "1a", 0.6053, 0, 0.8716], ["As", "1a", 0.8616, 0, 0.6097], ["As", "1b", 0.121, 0.5, 0.8725], ["As", "1b", 0.3598, 0.5, 0.6093], ["As", "1b", 0.6165, 0.5, 0.3722], ["As", "1b", 0.8753, 0.5, 0.1241]], "relaxed_in": "r²SCAN", "starting_structure": "a calculated one from the Open Quantum Materials Database"}, "values": {"filled_shells": {"Nb 4d": {"electrons_per_atom": 4.1, "centre_eV": -2.52, "lower_mark_eV": -6.1, "upper_mark_eV": -0.9}, "Fe 3d": {"electrons_per_atom": 7.1, "centre_eV": -1.61, "lower_mark_eV": -3.6, "upper_mark_eV": -0.6}, "Ru 4d": {"electrons_per_atom": 7.4, "centre_eV": -2.7, "lower_mark_eV": -5.1, "upper_mark_eV": -1.1}, "As 4s": {"electrons_per_atom": 1.5, "centre_eV": -11.93, "lower_mark_eV": -12.4, "upper_mark_eV": -9.0}, "As 4p": {"electrons_per_atom": 3.6, "centre_eV": -4.21, "lower_mark_eV": -5.8, "upper_mark_eV": -1.2}}, "shares_within_0.3_eV_of_the_valence_band_top_percent": {"Fe 3d": 48, "Nb 4d": 20, "Ru 4d": 15, "As 4p": 11, "the rest": 6}, "shares_within_0.3_eV_of_the_conduction_band_bottom_percent": {"Nb 4d": 91, "As 4p": 3, "Fe 3d": 2, "Ru 4d": 1, "the rest": 2}, "shares_of_the_highest_filled_state_percent": {"Fe 3d": 54, "Nb 4d": 18, "Ru 4d": 13, "As 4p": 10, "the rest": 6}, "shares_of_the_lowest_empty_state_percent": {"Nb 4d": 98, "the rest": 2}}, "ground_state": {"method": "r²SCAN", "program": "our DFT code", "energy_above_hull_meV_per_atom": 59, "magnetic_order": "none"}, "notes_on_the_results": {"notes": ["The remaining notes are on the crystal's structure and ground state.", "At its size, the gap in r²SCAN is typically 20 to 40% too narrow, by our tests, and can be under half the real one."]}, "run_times": {"this_property": ["Our DFT code, r²SCAN single point with density of states (24 atoms, 84 k-points, 560-point k-mesh for the density of states): 4.0 min on 16 vCPUs (AMD EPYC)."]}}